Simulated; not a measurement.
{"formula": "ZnCoSnF6", "space_group": "P312", "property": "effective masses", "method": {"name": "r²SCAN+U without spin–orbit coupling or phonons, as the bare bands' conductivity masses, averaged over each edge's carriers at 300 K", "program": "The DFT code and BoltzTraP2 26.3.1"}, "notes": ["A carrier's mass is the harmonic mean over directions.", "The distance to the next band is the least at one k-point, among the states within 0.1 eV of the edge.", "The masses are averaged over magnetic domains.", "Spin–orbit coupling on its heavy atoms can change the masses markedly.", "The moments are held in their order, which a real crystal may have lost at 300 K. Another order, even of nearly the same energy, can halve or double a heavy mass.", "Values are capped at 50 mₑ. A heavier mass is only rough, and the interpolation's noise can make it far too light.", "These masses can depend strongly on the U, and with the same U two codes differed by a quarter in one of our tests. Real carriers in such a crystal may hop as small polarons, which are left out.", "The remaining notes are on the crystal's structure and ground state.", "In our tests on five chlorides and bromides, the gap in r²SCAN with a U was up to 1.5 eV too narrow. We have tested no fluoride, whose gap may be several eV too narrow.", "r²SCAN+U can choose the wrong magnetic order, or give one to a crystal that really has none."], "caution": "Some of these results are doubtful; see the notes after them.", "structure": {"cell": {"a": 5.366, "c": 5.081}, "sites": [["Zn", "1a", 0, 0, 0], ["Co", "1c", "1/3", "2/3", 0], ["Sn", "1f", "2/3", "1/3", 0.5], ["F", "6l", 0.0252, 0.3317, 0.7851]], "relaxed_in": "r²SCAN+U (U = 2.3 eV on Co)", "starting_structure": "a calculated one from the Alexandria database"}, "values": {"electron_mass_mₑ": "over 50", "electron_masses_by_direction_mₑ": {"in the ab plane": 42, "along c": "over 50"}, "electron_density_of_states_mass_mₑ": 10, "effective_density_of_conduction_states_at_300_K_per_cm3": 8.4e+20, "distance_to_the_next_conduction_band_of_its_spin_eV": 0.32, "hole_mass_mₑ": 1.6, "hole_masses_by_direction_mₑ": {"in the ab plane": 1.6, "along c": 1.7}, "hole_density_of_states_mass_mₑ": 2.3, "effective_density_of_valence_states_at_300_K_per_cm3": 8.8e+19, "distance_to_the_next_valence_band_of_its_spin_eV": 0.15}, "ground_state": {"method": "r²SCAN+U", "program": "dft", "energy_above_hull_meV_per_atom": 54, "magnetic_order": "antiferromagnetic", "kind_of_order_is_decided_in_this_method": false}, "notes_on_the_results": {"notes": ["Electrons: 41.8 mₑ in the ab plane and 91 along c, with a harmonic mean of 51. Their density-of-states mass, with all bands and valleys, is 10.4 mₑ. At the edge's own wavevector, the next band of its spin lies 0.32 eV higher. Among the states within 0.1 eV of the edge, that vertical distance is no smaller.", "The magnetic cell is twice as large as the crystal's primitive cell. That folds the bands, so the next band can be the same one, brought from another wavevector.", "The remaining notes are on the crystal's structure and ground state.", "The magnetic order is undecided, since the lowest states are too close to rank with confidence.", "The gap depends on the order: in r²SCAN+U and on the same k-points, another state, with a net moment of 3.0 μB per formula unit, has a gap that is 0.09 eV narrower."], "on_the_method": {"known_error": "We have no test on magnets or on bands as narrow as its electrons', whose masses depend strongly on the functional and the U, and whose real carriers often hop as small polarons."}}, "run_times": {"this_property": ["r²SCAN+U single point with band energies, 6 runs (18 atoms, 192 k-points, spin-polarised): from 24 s (bands at 1 k-point) to 87 s (bands at 320 k-points) on 16 vCPUs (AMD EPYC), summing to 6.0 min.", "BoltzTraP2, band interpolation and Boltzmann transport (18 atoms, 8 bands, 510 irreducible k-points): 7 s on 4 vCPUs (AMD EPYC).", "Together these used 96 vCPU-minutes."]}}